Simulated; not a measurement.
{"formula": "Sc4Ga3Al", "space_group": "Pmm2", "property": "plasma frequency and Fermi velocity", "method": {"name": "r²SCAN", "program": "The DFT code and BoltzTraP2 26.3.1", "known_error": "In our tests on 28 metals, its plasma frequencies missed the measured ones by 13% in the median and were mostly too high, most of all in the magnets Fe and FeSn, at 1.7 and 2.6 times the measured."}, "notes": ["BoltzTraP2 interpolated the bands from 1440 irreducible k-points. The sums over the Fermi surface are at 300 K, without spin–orbit coupling. The plasma frequency is Drude's, unscreened. All electrons are taken to have one mean free path λ, which isn't calculated. Correlations that make electrons heavier are left out.", "These are the figures of the magnetic order that is given, and can change much with that order."], "caution": "The crystal's structure or ground state is in some doubt; see the notes after the results.", "structure": {"cell": {"a": 4.043, "b": 3.902, "c": 10.257}, "sites": [["Sc", "1a", 0, 0, 0], ["Sc", "1b", 0, 0.5, 0.2822], ["Sc", "1c", 0.5, 0, 0.5039], ["Sc", "1d", 0.5, 0.5, 0.7775], ["Ga", "1a", 0, 0, 0.7194], ["Ga", "1b", 0, 0.5, 0.5611], ["Ga", "1c", 0.5, 0, 0.2241], ["Al", "1d", 0.5, 0.5, 0.066]], "relaxed_in": "r²SCAN", "starting_structure": "a calculated one from the Alexandria database"}, "values": {"plasma_frequency_eV": 3.15, "rms_fermi_velocity_1e5_m_per_s": 3.37, "resistivity_times_mean_free_path_1e-16_ohm_m2": 17.9, "lowest_plasma_frequency_eV": 2.43, "highest_plasma_frequency_eV": 3.47, "resistivity_times_mean_free_path_along_best_axis_1e-16_ohm_m2": 14.3, "resistivity_times_mean_free_path_along_worst_axis_1e-16_ohm_m2": 28.7, "spin_polarisation_of_current_percent": 16}, "ground_state": {"method": "r²SCAN", "program": "dft", "energy_above_hull_meV_per_atom": 37, "magnetic_order": "ferromagnetic", "kind_of_order_is_decided_in_this_method": false}, "notes_on_the_results": {"notes": ["The plasma frequency is 3.47 eV along b, 3.44 along a and 2.43 along c, with a root mean square of 3.15.", "The resistivity times λ is 14.3 × 10⁻¹⁶ Ω m² along b, 15.8 along a and 28.7 along c, with a harmonic mean of 17.9.", "The mean plasma frequency is 2.40 eV for the majority spin and 2.04 eV for the minority spin, which add in squares. In these sums the two spins have 0.40 and 0.28 states per eV and atom, with root-mean-square velocities of 3.36 and 3.38 × 10⁵ m/s. With one relaxation time, the current's spin polarisation is 16%, in favour of the majority spin.", "The remaining notes are on the crystal's structure and ground state.", "The magnetic order is undecided, since the lowest states are too close to rank with confidence. DFT often gives a metal weak moments that the real one lacks, so this one's may not be real."]}, "run_times": {"this_property": ["r²SCAN single point with band energies, 8 runs (8 atoms, 560 k-points, spin-polarised): from 37 s (bands at 231 k-points) to 58 s (bands at 720 k-points) on 16 vCPUs (AMD EPYC), summing to 6.2 min.", "BoltzTraP2, band interpolation and Boltzmann transport, 4 runs (8 atoms, 20 bands): from 6 s (231 irreducible k-points) to 15 s (1,440 irreducible k-points) on 4 vCPUs, summing to 38 s.", "Together these used 1.7 vCPU-hours."]}}